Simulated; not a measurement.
{"series": "Single H atoms in oxygen vacancies in amorphous In–Sn oxides", "what_changes": "Sn's share of the cations, with the O that keeps every cation fully oxidised, and the cells' size and rate of cooling where the members' names differ in them. Size alone can do as much as a cation, since In-rich cells of 60 metal atoms quenched 2 to 3% denser than those of 72. Films of In, Ga and Zn alone, but for In₂O₃ in its smaller cells, were quenched by another version of the learned potential", "about": "These values are gathered from the members' own records, and the series may have further members that aren't given here. A pair of members is compared in the methods that have both. The methods disagree on it if two put it in opposite orders, each by more than any stated margin, and it's otherwise too close to tell if one is within that margin. Signs are counted likewise. A percentage is null where the mean size is within the margin. Agreement between methods doesn't show that they're right.", "quantities": [{"quantity": "the share of sites that aren't at charge +1 with the Fermi level at the conduction edge, before any hop, in %", "methods_and_checks": ["Plane-wave PAW DFT, in periodic amorphous cells of 52 to 72 metal atoms that a learned potential quenched and r²SCAN relaxed. r²SCAN found the structures, and the hybrids are single points there. DD-PBE0 has 1/ε∞ of exact exchange, and HISS is a double range-separated hybrid. \"HSE06, relaxed\" is no single point, but has each structure converged again in HSE06. At each charge DFT relaxed starting structures about the site, and for a full shell that stayed there a learned potential proposed more. The lowest form at the site was taken, which needn't be the lowest in the cell. Where hops were searched, it then settled, step by step, into any lower minimum that it reaches with its electrons kept, either over less than 0.2 eV or, if that minimum is no hop away, by a way no higher than its lowest hop. Values are for the settled form unless they say otherwise. Only forms with the H on metal were searched, and a hydroxyl beside trapped electrons may lie lower, as one did by 1.1 eV in r²SCAN in a cell of amorphous SnO₂. Further electrons count as the defect's if a metal within 4.2 Å of the H has a good share of them, so their trap may be a new bond beside it. Some starts at −1 moved metals, an O or the H by 1 to 3 Å to make room for one, and how fast such a form arises is unknown. The learned potential followed up only the first round of those starts, and only where that gave a new or lower form. A formation energy has the Fermi level at the conduction edge, counts O from ½O₂ and H from ½H₂ at rest, and has Kumagai and Oba's correction for a charge's images. A level (q/q′) is the Fermi level at which those charges tie. Levels are counted from the same method's conduction edge in the perfect cell, with its atoms at rest, so a negative one is in the gap and a positive one in the band. A site that traps nothing in r²SCAN counts as a donor in the hybrids too, in which no search was made. A random sample of defects was repeated, across some tens of amorphous oxides of In or Sn with various other cations. From each method's conduction edge, 136 levels lay on average 0.53 eV higher in r²SCAN than in the RPA with G₀W₀'s edge, and 0.38 higher in HSE06 (20 and 14% of G₀W₀'s gap). DD-PBE0's and HISS's differed from the RPA's by 2 and 4% of it (root mean squares), though their gaps are 19 and 23% wider. None of those was a one-electron level, or that of a hydroxyl's own search. Shallow forms may ionise in a larger cell. Nothing that this method gives for defects in this film has been checked against measurements. Against six measured amorphous oxides with Sn or Mg, HSE06's gaps were on average 31% too narrow, and HISS's and DD-PBE0's 12 and 15% off (root mean squares). What follows is of the same method in oxides of In, Ga and Zn alone. We found no measured thermodynamic level or formation energy of this defect in an amorphous film, so those and their trends with composition are unchecked. In crystalline ZnO, r²SCAN makes H on an O site a shallow donor, as is observed. Five of hydrogen's harmonic wavenumbers in crystalline ZnO and In₂O₃ were 5.3% from measured ones in r²SCAN (root mean square, with the stretches' anharmonicity taken out), which just misses our bar of 5%. This defect's two were 8% low and 5% high. HSE06's gap of amorphous InGaZnO₄ is 21% under measured ones, and DD-PBE0's and HISS's are 8 to 9% over."], "members": [{"member": "In₂O₃, in cells of 150 atoms, cooled at 30 K/ps", "note": "Of 12 sites.", "r²SCAN": 0.0, "HSE06": 0.0, "DD-PBE0": 0.0, "HISS": 0.0}, {"member": "In:Sn = 9:1, in cells of 153 atoms, cooled at 30 K/ps", "note": "Of 12 sites.", "r²SCAN": 0.0, "HSE06": 0.0, "DD-PBE0": 0.0, "HISS": 0.0}, {"member": "In:Sn = 5:1, in cells of 155 atoms, cooled at 30 K/ps", "note": "Of 12 sites.", "r²SCAN": 0.0, "HSE06": 0.0, "DD-PBE0": 0.0, "HISS": 0.0}, {"member": "In:Sn = 1:1, in cells of 154 atoms, cooled at 30 K/ps", "note": "Of 6 sites.", "r²SCAN": 0.0, "HSE06": 0.0, "DD-PBE0": 0.0, "HISS": 0.0}, {"member": "SnO₂, in cells of 156 atoms, cooled at 30 K/ps", "note": "Of 12 sites.", "r²SCAN": 0.0, "HSE06": 0.0, "DD-PBE0": 0.0, "HISS": 0.0}], "agreement": {"margin": 29.0, "all methods": {"on_each_member's_sign": {"agree": 0, "disagree": 0, "too_close_to_tell": 5}, "on_each_pair's_order": {"agree": 0, "disagree": 0, "too_close_to_tell": 10}}, "HSE06 against r²SCAN": {"on_each_member's_sign": {"agree": 0, "disagree": 0, "too_close_to_tell": 5}, "on_each_pair's_order": {"agree": 0, "disagree": 0, "too_close_to_tell": 10}, "mean_difference": 0.0, "mean_absolute_difference_as_percent_of_the_mean_size": null, "mean_absolute_difference_in_changes_between_members_as_percent_of_their_mean_size": null}, "DD-PBE0 against r²SCAN": {"on_each_member's_sign": {"agree": 0, "disagree": 0, "too_close_to_tell": 5}, "on_each_pair's_order": {"agree": 0, "disagree": 0, "too_close_to_tell": 10}, "mean_difference": 0.0, "mean_absolute_difference_as_percent_of_the_mean_size": null, "mean_absolute_difference_in_changes_between_members_as_percent_of_their_mean_size": null}, "HISS against r²SCAN": {"on_each_member's_sign": {"agree": 0, "disagree": 0, "too_close_to_tell": 5}, "on_each_pair's_order": {"agree": 0, "disagree": 0, "too_close_to_tell": 10}, "mean_difference": 0.0, "mean_absolute_difference_as_percent_of_the_mean_size": null, "mean_absolute_difference_in_changes_between_members_as_percent_of_their_mean_size": null}}}, {"quantity": "the mean over sites of the formation energy at charge +1, in eV", "methods_and_checks": ["Plane-wave PAW DFT, in periodic amorphous cells of 52 to 72 metal atoms that a learned potential quenched and r²SCAN relaxed. r²SCAN found the structures, and the hybrids are single points there. DD-PBE0 has 1/ε∞ of exact exchange, and HISS is a double range-separated hybrid. \"HSE06, relaxed\" is no single point, but has each structure converged again in HSE06. At each charge DFT relaxed starting structures about the site, and for a full shell that stayed there a learned potential proposed more. The lowest form at the site was taken, which needn't be the lowest in the cell. Where hops were searched, it then settled, step by step, into any lower minimum that it reaches with its electrons kept, either over less than 0.2 eV or, if that minimum is no hop away, by a way no higher than its lowest hop. Values are for the settled form unless they say otherwise. Only forms with the H on metal were searched, and a hydroxyl beside trapped electrons may lie lower, as one did by 1.1 eV in r²SCAN in a cell of amorphous SnO₂. Further electrons count as the defect's if a metal within 4.2 Å of the H has a good share of them, so their trap may be a new bond beside it. Some starts at −1 moved metals, an O or the H by 1 to 3 Å to make room for one, and how fast such a form arises is unknown. The learned potential followed up only the first round of those starts, and only where that gave a new or lower form. A formation energy has the Fermi level at the conduction edge, counts O from ½O₂ and H from ½H₂ at rest, and has Kumagai and Oba's correction for a charge's images. A level (q/q′) is the Fermi level at which those charges tie. Levels are counted from the same method's conduction edge in the perfect cell, with its atoms at rest, so a negative one is in the gap and a positive one in the band. A site that has no such form, as one that traps nothing, has no value. Two sites of a cell that give the same values, as where they lead to one form, count once. The methods share their sites, so they can agree on a difference that is only the sites' scatter, and the margin is only about one standard error of a difference. A random sample of defects was repeated, across some tens of amorphous oxides of In or Sn with various other cations. From each method's conduction edge, 136 levels lay on average 0.53 eV higher in r²SCAN than in the RPA with G₀W₀'s edge, and 0.38 higher in HSE06 (20 and 14% of G₀W₀'s gap). DD-PBE0's and HISS's differed from the RPA's by 2 and 4% of it (root mean squares), though their gaps are 19 and 23% wider. None of those was a one-electron level, or that of a hydroxyl's own search. Shallow forms may ionise in a larger cell. Nothing that this method gives for defects in this film has been checked against measurements. Against six measured amorphous oxides with Sn or Mg, HSE06's gaps were on average 31% too narrow, and HISS's and DD-PBE0's 12 and 15% off (root mean squares). What follows is of the same method in oxides of In, Ga and Zn alone. We found no measured thermodynamic level or formation energy of this defect in an amorphous film, so those and their trends with composition are unchecked. In crystalline ZnO, r²SCAN makes H on an O site a shallow donor, as is observed. Five of hydrogen's harmonic wavenumbers in crystalline ZnO and In₂O₃ were 5.3% from measured ones in r²SCAN (root mean square, with the stretches' anharmonicity taken out), which just misses our bar of 5%. This defect's two were 8% low and 5% high. HSE06's gap of amorphous InGaZnO₄ is 21% under measured ones, and DD-PBE0's and HISS's are 8 to 9% over."], "members": [{"member": "In₂O₃, in cells of 150 atoms, cooled at 30 K/ps", "note": "Over 12 of 12 sites, with a standard error of about 0.08.", "r²SCAN": 2.37, "HSE06": 2.27, "DD-PBE0": 2.53, "HISS": 2.9, "HSE06, relaxed": 2.3}, {"member": "In:Sn = 9:1, in cells of 153 atoms, cooled at 30 K/ps", "note": "Over 12 of 12 sites, with a standard error of about 0.15. At 1 of those 12 sites it rests on a form that is shallow in r²SCAN, with a filled level over the conduction edge or within 0.3 eV of it, and half or more of such forms ionised in a larger cell of an In–Ga–Zn oxide.", "r²SCAN": 2.46, "HSE06": 2.38, "DD-PBE0": 2.66, "HISS": 3.03, "HSE06, relaxed": 2.43}, {"member": "In:Sn = 5:1, in cells of 155 atoms, cooled at 30 K/ps", "note": "Over 12 of 12 sites, with a standard error of about 0.14.", "r²SCAN": 2.55, "HSE06": 2.44, "DD-PBE0": 2.72, "HISS": 3.06, "HSE06, relaxed": 2.48}, {"member": "In:Sn = 1:1, in cells of 154 atoms, cooled at 30 K/ps", "note": "Over 6 of 6 sites, with a standard error of about 0.18.", "r²SCAN": 2.71, "HSE06": 2.65, "DD-PBE0": 2.97, "HISS": 3.28, "HSE06, relaxed": 2.69}, {"member": "SnO₂, in cells of 156 atoms, cooled at 30 K/ps", "note": "Over 12 of 12 sites, with a standard error of about 0.12.", "r²SCAN": 2.45, "HSE06": 2.38, "DD-PBE0": 2.74, "HISS": 2.99, "HSE06, relaxed": 2.44}], "agreement": {"margin": 0.25, "all methods": {"on_each_member's_sign": {"agree": 5, "disagree": 0}, "on_each_pair's_order": {"agree": 1, "disagree": 0, "too_close_to_tell": 9}}, "HSE06 against r²SCAN": {"on_each_member's_sign": {"agree": 5, "disagree": 0}, "on_each_pair's_order": {"agree": 2, "disagree": 0, "too_close_to_tell": 8}, "mean_difference": -0.084, "mean_absolute_difference_as_percent_of_the_mean_size": 3.3, "mean_absolute_difference_in_changes_between_members_as_percent_of_their_mean_size": null}, "DD-PBE0 against r²SCAN": {"on_each_member's_sign": {"agree": 5, "disagree": 0}, "on_each_pair's_order": {"agree": 1, "disagree": 0, "too_close_to_tell": 9}, "mean_difference": 0.216, "mean_absolute_difference_as_percent_of_the_mean_size": 8.6, "mean_absolute_difference_in_changes_between_members_as_percent_of_their_mean_size": null}, "HISS against r²SCAN": {"on_each_member's_sign": {"agree": 5, "disagree": 0}, "on_each_pair's_order": {"agree": 2, "disagree": 0, "too_close_to_tell": 8}, "mean_difference": 0.544, "mean_absolute_difference_as_percent_of_the_mean_size": 21.7, "mean_absolute_difference_in_changes_between_members_as_percent_of_their_mean_size": null}, "HSE06, relaxed against r²SCAN": {"on_each_member's_sign": {"agree": 5, "disagree": 0}, "on_each_pair's_order": {"agree": 1, "disagree": 0, "too_close_to_tell": 9}, "mean_difference": -0.04, "mean_absolute_difference_as_percent_of_the_mean_size": 1.6, "mean_absolute_difference_in_changes_between_members_as_percent_of_their_mean_size": null}}}, {"quantity": "the mean over sites of the energy of filling the same site's vacancy from H₂, from charge 0 to +1, for each H and with electrons at the conduction edge, in eV", "methods_and_checks": ["Plane-wave PAW DFT, in periodic amorphous cells of 52 to 72 metal atoms that a learned potential quenched and r²SCAN relaxed. r²SCAN found the structures, and the hybrids are single points there. DD-PBE0 has 1/ε∞ of exact exchange, and HISS is a double range-separated hybrid. \"HSE06, relaxed\" is no single point, but has each structure converged again in HSE06. At each charge DFT relaxed starting structures about the site, and for a full shell that stayed there a learned potential proposed more. The lowest form at the site was taken, which needn't be the lowest in the cell. Where hops were searched, it then settled, step by step, into any lower minimum that it reaches with its electrons kept, either over less than 0.2 eV or, if that minimum is no hop away, by a way no higher than its lowest hop. Values are for the settled form unless they say otherwise. Only forms with the H on metal were searched, and a hydroxyl beside trapped electrons may lie lower, as one did by 1.1 eV in r²SCAN in a cell of amorphous SnO₂. Further electrons count as the defect's if a metal within 4.2 Å of the H has a good share of them, so their trap may be a new bond beside it. Some starts at −1 moved metals, an O or the H by 1 to 3 Å to make room for one, and how fast such a form arises is unknown. The learned potential followed up only the first round of those starts, and only where that gave a new or lower form. A formation energy has the Fermi level at the conduction edge, counts O from ½O₂ and H from ½H₂ at rest, and has Kumagai and Oba's correction for a charge's images. A level (q/q′) is the Fermi level at which those charges tie. Levels are counted from the same method's conduction edge in the perfect cell, with its atoms at rest, so a negative one is in the gap and a positive one in the band. A site that has no such form, as one that traps nothing, has no value. Two sites of a cell that give the same values, as where they lead to one form, count once. The methods share their sites, so they can agree on a difference that is only the sites' scatter, and the margin is only about one standard error of a difference. A random sample of defects was repeated, across some tens of amorphous oxides of In or Sn with various other cations. From each method's conduction edge, 136 levels lay on average 0.53 eV higher in r²SCAN than in the RPA with G₀W₀'s edge, and 0.38 higher in HSE06 (20 and 14% of G₀W₀'s gap). DD-PBE0's and HISS's differed from the RPA's by 2 and 4% of it (root mean squares), though their gaps are 19 and 23% wider. None of those was a one-electron level, or that of a hydroxyl's own search. Shallow forms may ionise in a larger cell. Nothing that this method gives for defects in this film has been checked against measurements. Against six measured amorphous oxides with Sn or Mg, HSE06's gaps were on average 31% too narrow, and HISS's and DD-PBE0's 12 and 15% off (root mean squares). What follows is of the same method in oxides of In, Ga and Zn alone. We found no measured thermodynamic level or formation energy of this defect in an amorphous film, so those and their trends with composition are unchecked. In crystalline ZnO, r²SCAN makes H on an O site a shallow donor, as is observed. Five of hydrogen's harmonic wavenumbers in crystalline ZnO and In₂O₃ were 5.3% from measured ones in r²SCAN (root mean square, with the stretches' anharmonicity taken out), which just misses our bar of 5%. This defect's two were 8% low and 5% high. HSE06's gap of amorphous InGaZnO₄ is 21% under measured ones, and DD-PBE0's and HISS's are 8 to 9% over."], "members": [{"member": "In₂O₃, in cells of 150 atoms, cooled at 30 K/ps", "note": "Over 8 of 12 sites, with a standard error of about 0.09.", "r²SCAN": -0.86, "HSE06": -0.7, "DD-PBE0": -0.44, "HISS": -0.55, "HSE06, relaxed": -0.65}, {"member": "In:Sn = 9:1, in cells of 153 atoms, cooled at 30 K/ps", "note": "Over 9 of 12 sites, with a standard error of about 0.10.", "HSE06": -0.78, "DD-PBE0": -0.51, "HISS": -0.69, "HSE06, relaxed": -0.72}, {"member": "In:Sn = 5:1, in cells of 155 atoms, cooled at 30 K/ps", "note": "Over 9 of 12 sites, with a standard error of about 0.30.", "HSE06": -0.93, "DD-PBE0": -0.66, "HISS": -0.85, "HSE06, relaxed": -0.88}, {"member": "In:Sn = 1:1, in cells of 154 atoms, cooled at 30 K/ps", "note": "Over 5 of 6 sites, with a standard error of about 0.16.", "r²SCAN": -0.5, "HSE06": -0.34, "DD-PBE0": -0.04, "HISS": -0.15, "HSE06, relaxed": -0.29}, {"member": "SnO₂, in cells of 156 atoms, cooled at 30 K/ps", "note": "Over 9 of 12 sites, with a standard error of about 0.30.", "r²SCAN": -0.86, "HSE06": -0.69, "DD-PBE0": -0.38, "HISS": -0.53, "HSE06, relaxed": -0.63}]}, {"quantity": "the mean over sites of the energy of filling the same site's vacancy from H₂, from charge +2 to +1, for each H and with electrons at the conduction edge, in eV", "methods_and_checks": ["Plane-wave PAW DFT, in periodic amorphous cells of 52 to 72 metal atoms that a learned potential quenched and r²SCAN relaxed. r²SCAN found the structures, and the hybrids are single points there. DD-PBE0 has 1/ε∞ of exact exchange, and HISS is a double range-separated hybrid. \"HSE06, relaxed\" is no single point, but has each structure converged again in HSE06. At each charge DFT relaxed starting structures about the site, and for a full shell that stayed there a learned potential proposed more. The lowest form at the site was taken, which needn't be the lowest in the cell. Where hops were searched, it then settled, step by step, into any lower minimum that it reaches with its electrons kept, either over less than 0.2 eV or, if that minimum is no hop away, by a way no higher than its lowest hop. Values are for the settled form unless they say otherwise. Only forms with the H on metal were searched, and a hydroxyl beside trapped electrons may lie lower, as one did by 1.1 eV in r²SCAN in a cell of amorphous SnO₂. Further electrons count as the defect's if a metal within 4.2 Å of the H has a good share of them, so their trap may be a new bond beside it. Some starts at −1 moved metals, an O or the H by 1 to 3 Å to make room for one, and how fast such a form arises is unknown. The learned potential followed up only the first round of those starts, and only where that gave a new or lower form. A formation energy has the Fermi level at the conduction edge, counts O from ½O₂ and H from ½H₂ at rest, and has Kumagai and Oba's correction for a charge's images. A level (q/q′) is the Fermi level at which those charges tie. Levels are counted from the same method's conduction edge in the perfect cell, with its atoms at rest, so a negative one is in the gap and a positive one in the band. A site that has no such form, as one that traps nothing, has no value. Two sites of a cell that give the same values, as where they lead to one form, count once. The methods share their sites, so they can agree on a difference that is only the sites' scatter, and the margin is only about one standard error of a difference. A random sample of defects was repeated, across some tens of amorphous oxides of In or Sn with various other cations. From each method's conduction edge, 136 levels lay on average 0.53 eV higher in r²SCAN than in the RPA with G₀W₀'s edge, and 0.38 higher in HSE06 (20 and 14% of G₀W₀'s gap). DD-PBE0's and HISS's differed from the RPA's by 2 and 4% of it (root mean squares), though their gaps are 19 and 23% wider. None of those was a one-electron level, or that of a hydroxyl's own search. Shallow forms may ionise in a larger cell. Nothing that this method gives for defects in this film has been checked against measurements. Against six measured amorphous oxides with Sn or Mg, HSE06's gaps were on average 31% too narrow, and HISS's and DD-PBE0's 12 and 15% off (root mean squares). What follows is of the same method in oxides of In, Ga and Zn alone. We found no measured thermodynamic level or formation energy of this defect in an amorphous film, so those and their trends with composition are unchecked. In crystalline ZnO, r²SCAN makes H on an O site a shallow donor, as is observed. Five of hydrogen's harmonic wavenumbers in crystalline ZnO and In₂O₃ were 5.3% from measured ones in r²SCAN (root mean square, with the stretches' anharmonicity taken out), which just misses our bar of 5%. This defect's two were 8% low and 5% high. HSE06's gap of amorphous InGaZnO₄ is 21% under measured ones, and DD-PBE0's and HISS's are 8 to 9% over."], "members": [{"member": "In₂O₃, in cells of 150 atoms, cooled at 30 K/ps", "note": "Over 7 of 12 sites, with a standard error of about 0.10.", "r²SCAN": 0.6, "HSE06": 0.51, "DD-PBE0": 0.25, "HISS": 0.03, "HSE06, relaxed": 0.47}, {"member": "In:Sn = 9:1, in cells of 153 atoms, cooled at 30 K/ps", "note": "Over 9 of 12 sites, with a standard error of about 0.12.", "r²SCAN": 0.33, "HSE06": 0.16, "DD-PBE0": -0.12, "HISS": -0.39, "HSE06, relaxed": 0.12}, {"member": "In:Sn = 5:1, in cells of 155 atoms, cooled at 30 K/ps", "note": "Over 12 of 12 sites, with a standard error of about 0.13.", "r²SCAN": 0.5, "HSE06": 0.4, "DD-PBE0": 0.12, "HISS": -0.06}, {"member": "In:Sn = 1:1, in cells of 154 atoms, cooled at 30 K/ps", "note": "Over 6 of 6 sites, with a standard error of about 0.15.", "r²SCAN": -0.09, "HSE06": -0.25, "HISS": -0.79, "HSE06, relaxed": -0.26}, {"member": "SnO₂, in cells of 156 atoms, cooled at 30 K/ps", "note": "Over 7 of 12 sites, with a standard error of about 0.22.", "r²SCAN": 0.34, "HSE06": 0.18, "DD-PBE0": -0.18, "HISS": -0.39, "HSE06, relaxed": 0.12}]}, {"quantity": "the mean over sites of the level (+1/−1) from the conduction edge, in eV", "methods_and_checks": ["Plane-wave PAW DFT, in periodic amorphous cells of 52 to 72 metal atoms that a learned potential quenched and r²SCAN relaxed. r²SCAN found the structures, and the hybrids are single points there. DD-PBE0 has 1/ε∞ of exact exchange, and HISS is a double range-separated hybrid. \"HSE06, relaxed\" is no single point, but has each structure converged again in HSE06. At each charge DFT relaxed starting structures about the site, and for a full shell that stayed there a learned potential proposed more. The lowest form at the site was taken, which needn't be the lowest in the cell. Where hops were searched, it then settled, step by step, into any lower minimum that it reaches with its electrons kept, either over less than 0.2 eV or, if that minimum is no hop away, by a way no higher than its lowest hop. Values are for the settled form unless they say otherwise. Only forms with the H on metal were searched, and a hydroxyl beside trapped electrons may lie lower, as one did by 1.1 eV in r²SCAN in a cell of amorphous SnO₂. Further electrons count as the defect's if a metal within 4.2 Å of the H has a good share of them, so their trap may be a new bond beside it. Some starts at −1 moved metals, an O or the H by 1 to 3 Å to make room for one, and how fast such a form arises is unknown. The learned potential followed up only the first round of those starts, and only where that gave a new or lower form. A formation energy has the Fermi level at the conduction edge, counts O from ½O₂ and H from ½H₂ at rest, and has Kumagai and Oba's correction for a charge's images. A level (q/q′) is the Fermi level at which those charges tie. Levels are counted from the same method's conduction edge in the perfect cell, with its atoms at rest, so a negative one is in the gap and a positive one in the band. A site that has no such form, as one that traps nothing, has no value. Two sites of a cell that give the same values, as where they lead to one form, count once. The methods share their sites, so they can agree on a difference that is only the sites' scatter, and the margin is only about one standard error of a difference. A random sample of defects was repeated, across some tens of amorphous oxides of In or Sn with various other cations. From each method's conduction edge, 136 levels lay on average 0.53 eV higher in r²SCAN than in the RPA with G₀W₀'s edge, and 0.38 higher in HSE06 (20 and 14% of G₀W₀'s gap). DD-PBE0's and HISS's differed from the RPA's by 2 and 4% of it (root mean squares), though their gaps are 19 and 23% wider. None of those was a one-electron level, or that of a hydroxyl's own search. Shallow forms may ionise in a larger cell. Nothing that this method gives for defects in this film has been checked against measurements. Against six measured amorphous oxides with Sn or Mg, HSE06's gaps were on average 31% too narrow, and HISS's and DD-PBE0's 12 and 15% off (root mean squares). What follows is of the same method in oxides of In, Ga and Zn alone. We found no measured thermodynamic level or formation energy of this defect in an amorphous film, so those and their trends with composition are unchecked. In crystalline ZnO, r²SCAN makes H on an O site a shallow donor, as is observed. Five of hydrogen's harmonic wavenumbers in crystalline ZnO and In₂O₃ were 5.3% from measured ones in r²SCAN (root mean square, with the stretches' anharmonicity taken out), which just misses our bar of 5%. This defect's two were 8% low and 5% high. HSE06's gap of amorphous InGaZnO₄ is 21% under measured ones, and DD-PBE0's and HISS's are 8 to 9% over."], "members": [{"member": "In₂O₃, in cells of 150 atoms, cooled at 30 K/ps", "note": "Over 9 of 12 sites, with a standard error of about 0.15. It leaves out the 1 at which r²SCAN traps nothing, and so is probably too deep for the film as a whole. At 8 of those 9 sites it rests on a form that is shallow in r²SCAN, with a filled level over the conduction edge or within 0.3 eV of it, and half or more of such forms ionised in a larger cell of an In–Ga–Zn oxide.", "r²SCAN": 1.41, "HSE06": 1.29, "DD-PBE0": 1.03, "HISS": 1.01, "HSE06, relaxed": 1.24}, {"member": "In:Sn = 9:1, in cells of 153 atoms, cooled at 30 K/ps", "note": "Over 12 of 12 sites, with a standard error of about 0.08. At 1 of the film's sites the form at charge −1 lies over 1 eV above another trap that its search found, and such sites raise the mean. At 10 of those 12 sites it rests on a form that is shallow in r²SCAN, with a filled level over the conduction edge or within 0.3 eV of it, and half or more of such forms ionised in a larger cell of an In–Ga–Zn oxide.", "r²SCAN": 1.47, "HSE06": 1.34, "DD-PBE0": 1.06, "HISS": 1.03, "HSE06, relaxed": 1.28}, {"member": "In:Sn = 5:1, in cells of 155 atoms, cooled at 30 K/ps", "note": "Over 11 of 12 sites, with a standard error of about 0.10. It leaves out the 1 at which r²SCAN traps nothing, which probably lowers it. At 2 of the film's sites the form at charge −1 lies over 1 eV above another trap that its search found, and such sites raise the mean. At 10 of those 11 sites it rests on a form that is shallow in r²SCAN, with a filled level over the conduction edge or within 0.3 eV of it, and half or more of such forms ionised in a larger cell of an In–Ga–Zn oxide.", "r²SCAN": 1.4, "HSE06": 1.27, "DD-PBE0": 0.99, "HISS": 0.96, "HSE06, relaxed": 1.21}, {"member": "In:Sn = 1:1, in cells of 154 atoms, cooled at 30 K/ps", "note": "Over 6 of 6 sites, with a standard error of about 0.13. At 5 of those 6 sites it rests on a form that is shallow in r²SCAN, with a filled level over the conduction edge or within 0.3 eV of it, and half or more of such forms ionised in a larger cell of an In–Ga–Zn oxide.", "r²SCAN": 0.96, "HSE06": 0.82, "DD-PBE0": 0.51, "HISS": 0.51}, {"member": "SnO₂, in cells of 156 atoms, cooled at 30 K/ps", "note": "Over 12 of 12 sites, with a standard error of about 0.14. At 3 of the film's sites the form at charge −1 lies over 1 eV above another trap that its search found, and such sites raise the mean. At 6 of those 12 sites it rests on a form that is shallow in r²SCAN, with a filled level over the conduction edge or within 0.3 eV of it, and half or more of such forms ionised in a larger cell of an In–Ga–Zn oxide."}]}, {"quantity": "the mean over sites of the level (+1/−1) from the conduction edge once each charge has made the most downhill of its lowest few hops, if any, in eV", "methods_and_checks": ["Plane-wave PAW DFT, in periodic amorphous cells of 52 to 72 metal atoms that a learned potential quenched and r²SCAN relaxed. r²SCAN found the structures, and the hybrids are single points there. DD-PBE0 has 1/ε∞ of exact exchange, and HISS is a double range-separated hybrid. \"HSE06, relaxed\" is no single point, but has each structure converged again in HSE06. At each charge DFT relaxed starting structures about the site, and for a full shell that stayed there a learned potential proposed more. The lowest form at the site was taken, which needn't be the lowest in the cell. Where hops were searched, it then settled, step by step, into any lower minimum that it reaches with its electrons kept, either over less than 0.2 eV or, if that minimum is no hop away, by a way no higher than its lowest hop. Values are for the settled form unless they say otherwise. Only forms with the H on metal were searched, and a hydroxyl beside trapped electrons may lie lower, as one did by 1.1 eV in r²SCAN in a cell of amorphous SnO₂. Further electrons count as the defect's if a metal within 4.2 Å of the H has a good share of them, so their trap may be a new bond beside it. Some starts at −1 moved metals, an O or the H by 1 to 3 Å to make room for one, and how fast such a form arises is unknown. The learned potential followed up only the first round of those starts, and only where that gave a new or lower form. A formation energy has the Fermi level at the conduction edge, counts O from ½O₂ and H from ½H₂ at rest, and has Kumagai and Oba's correction for a charge's images. A level (q/q′) is the Fermi level at which those charges tie. Levels are counted from the same method's conduction edge in the perfect cell, with its atoms at rest, so a negative one is in the gap and a positive one in the band. A site that has no such form, as one that traps nothing, has no value. Two sites of a cell that give the same values, as where they lead to one form, count once. The methods share their sites, so they can agree on a difference that is only the sites' scatter, and the margin is only about one standard error of a difference. A random sample of defects was repeated, across some tens of amorphous oxides of In or Sn with various other cations. From each method's conduction edge, 136 levels lay on average 0.53 eV higher in r²SCAN than in the RPA with G₀W₀'s edge, and 0.38 higher in HSE06 (20 and 14% of G₀W₀'s gap). DD-PBE0's and HISS's differed from the RPA's by 2 and 4% of it (root mean squares), though their gaps are 19 and 23% wider. None of those was a one-electron level, or that of a hydroxyl's own search. Shallow forms may ionise in a larger cell. Nothing that this method gives for defects in this film has been checked against measurements. Against six measured amorphous oxides with Sn or Mg, HSE06's gaps were on average 31% too narrow, and HISS's and DD-PBE0's 12 and 15% off (root mean squares). What follows is of the same method in oxides of In, Ga and Zn alone. We found no measured thermodynamic level or formation energy of this defect in an amorphous film, so those and their trends with composition are unchecked. In crystalline ZnO, r²SCAN makes H on an O site a shallow donor, as is observed. Five of hydrogen's harmonic wavenumbers in crystalline ZnO and In₂O₃ were 5.3% from measured ones in r²SCAN (root mean square, with the stretches' anharmonicity taken out), which just misses our bar of 5%. This defect's two were 8% low and 5% high. HSE06's gap of amorphous InGaZnO₄ is 21% under measured ones, and DD-PBE0's and HISS's are 8 to 9% over."], "members": [{"member": "In₂O₃, in cells of 150 atoms, cooled at 30 K/ps", "note": "Over 9 of 12 sites, with a standard error of about 0.12. It leaves out the 1 at which r²SCAN traps nothing, and so is probably too deep for the film as a whole. At 8 of those 9 sites it rests on a form that is shallow in r²SCAN, with a filled level over the conduction edge or within 0.3 eV of it, and half or more of such forms ionised in a larger cell of an In–Ga–Zn oxide.", "r²SCAN": 1.53, "HSE06": 1.41, "DD-PBE0": 1.15, "HISS": 1.11, "HSE06, relaxed": 1.36}, {"member": "In:Sn = 9:1, in cells of 153 atoms, cooled at 30 K/ps", "note": "Over 12 of 12 sites, with a standard error of about 0.09. At 1 of the film's sites the form at charge −1 lies over 1 eV above another trap that its search found, and such sites raise the mean. At 10 of those 12 sites it rests on a form that is shallow in r²SCAN, with a filled level over the conduction edge or within 0.3 eV of it, and half or more of such forms ionised in a larger cell of an In–Ga–Zn oxide.", "r²SCAN": 1.54, "HSE06": 1.4, "DD-PBE0": 1.13, "HISS": 1.05}, {"member": "In:Sn = 5:1, in cells of 155 atoms, cooled at 30 K/ps", "note": "Over 11 of 12 sites, with a standard error of about 0.11. It leaves out the 1 at which r²SCAN traps nothing, which probably lowers it. At 2 of the film's sites the form at charge −1 lies over 1 eV above another trap that its search found, and such sites raise the mean. At 10 of those 11 sites it rests on a form that is shallow in r²SCAN, with a filled level over the conduction edge or within 0.3 eV of it, and half or more of such forms ionised in a larger cell of an In–Ga–Zn oxide.", "r²SCAN": 1.55, "HSE06": 1.43, "DD-PBE0": 1.16, "HISS": 1.08, "HSE06, relaxed": 1.38}, {"member": "In:Sn = 1:1, in cells of 154 atoms, cooled at 30 K/ps", "note": "Over 6 of 6 sites, with a standard error of about 0.16. At 5 of those 6 sites it rests on a form that is shallow in r²SCAN, with a filled level over the conduction edge or within 0.3 eV of it, and half or more of such forms ionised in a larger cell of an In–Ga–Zn oxide.", "r²SCAN": 1.28, "HSE06": 1.2, "DD-PBE0": 0.88, "HISS": 0.82}, {"member": "SnO₂, in cells of 156 atoms, cooled at 30 K/ps", "note": "Over 10 of 12 sites, with a standard error of about 0.13. At 3 of the film's sites the form at charge −1 lies over 1 eV above another trap that its search found, and such sites raise the mean. At 6 of those 10 sites it rests on a form that is shallow in r²SCAN, with a filled level over the conduction edge or within 0.3 eV of it, and half or more of such forms ionised in a larger cell of an In–Ga–Zn oxide.", "DD-PBE0": 0.9}]}, {"quantity": "the mean over sites of the formation energy at charge −1, in eV", "methods_and_checks": ["Plane-wave PAW DFT, in periodic amorphous cells of 52 to 72 metal atoms that a learned potential quenched and r²SCAN relaxed. r²SCAN found the structures, and the hybrids are single points there. DD-PBE0 has 1/ε∞ of exact exchange, and HISS is a double range-separated hybrid. \"HSE06, relaxed\" is no single point, but has each structure converged again in HSE06. At each charge DFT relaxed starting structures about the site, and for a full shell that stayed there a learned potential proposed more. The lowest form at the site was taken, which needn't be the lowest in the cell. Where hops were searched, it then settled, step by step, into any lower minimum that it reaches with its electrons kept, either over less than 0.2 eV or, if that minimum is no hop away, by a way no higher than its lowest hop. Values are for the settled form unless they say otherwise. Only forms with the H on metal were searched, and a hydroxyl beside trapped electrons may lie lower, as one did by 1.1 eV in r²SCAN in a cell of amorphous SnO₂. Further electrons count as the defect's if a metal within 4.2 Å of the H has a good share of them, so their trap may be a new bond beside it. Some starts at −1 moved metals, an O or the H by 1 to 3 Å to make room for one, and how fast such a form arises is unknown. The learned potential followed up only the first round of those starts, and only where that gave a new or lower form. A formation energy has the Fermi level at the conduction edge, counts O from ½O₂ and H from ½H₂ at rest, and has Kumagai and Oba's correction for a charge's images. A level (q/q′) is the Fermi level at which those charges tie. Levels are counted from the same method's conduction edge in the perfect cell, with its atoms at rest, so a negative one is in the gap and a positive one in the band. A site that has no such form, as one that traps nothing, has no value. Two sites of a cell that give the same values, as where they lead to one form, count once. The methods share their sites, so they can agree on a difference that is only the sites' scatter, and the margin is only about one standard error of a difference. A random sample of defects was repeated, across some tens of amorphous oxides of In or Sn with various other cations. From each method's conduction edge, 136 levels lay on average 0.53 eV higher in r²SCAN than in the RPA with G₀W₀'s edge, and 0.38 higher in HSE06 (20 and 14% of G₀W₀'s gap). DD-PBE0's and HISS's differed from the RPA's by 2 and 4% of it (root mean squares), though their gaps are 19 and 23% wider. None of those was a one-electron level, or that of a hydroxyl's own search. Shallow forms may ionise in a larger cell. Nothing that this method gives for defects in this film has been checked against measurements. Against six measured amorphous oxides with Sn or Mg, HSE06's gaps were on average 31% too narrow, and HISS's and DD-PBE0's 12 and 15% off (root mean squares). What follows is of the same method in oxides of In, Ga and Zn alone. We found no measured thermodynamic level or formation energy of this defect in an amorphous film, so those and their trends with composition are unchecked. In crystalline ZnO, r²SCAN makes H on an O site a shallow donor, as is observed. Five of hydrogen's harmonic wavenumbers in crystalline ZnO and In₂O₃ were 5.3% from measured ones in r²SCAN (root mean square, with the stretches' anharmonicity taken out), which just misses our bar of 5%. This defect's two were 8% low and 5% high. HSE06's gap of amorphous InGaZnO₄ is 21% under measured ones, and DD-PBE0's and HISS's are 8 to 9% over."], "members": [{"member": "In₂O₃, in cells of 150 atoms, cooled at 30 K/ps", "note": "Over 9 of 12 sites, with a standard error of about 0.28. At 8 of those 9 sites it rests on a form that is shallow in r²SCAN, with a filled level over the conduction edge or within 0.3 eV of it, and half or more of such forms ionised in a larger cell of an In–Ga–Zn oxide.", "r²SCAN": 5.25, "HSE06": 4.92, "DD-PBE0": 4.66, "HISS": 4.99, "HSE06, relaxed": 4.85}, {"member": "In:Sn = 9:1, in cells of 153 atoms, cooled at 30 K/ps", "note": "Over 12 of 12 sites, with a standard error of about 0.20. At 1 of the film's sites the form at charge −1 lies over 1 eV above another trap that its search found, and such sites raise the mean. At 9 of those 12 sites it rests on a form that is shallow in r²SCAN, with a filled level over the conduction edge or within 0.3 eV of it, and half or more of such forms ionised in a larger cell of an In–Ga–Zn oxide.", "r²SCAN": 5.4, "HSE06": 5.06, "DD-PBE0": 4.78, "HISS": 5.09, "HSE06, relaxed": 5.0}, {"member": "In:Sn = 5:1, in cells of 155 atoms, cooled at 30 K/ps", "note": "Over 11 of 12 sites, with a standard error of about 0.19. At 2 of the film's sites the form at charge −1 lies over 1 eV above another trap that its search found, and such sites raise the mean. At 10 of those 11 sites it rests on a form that is shallow in r²SCAN, with a filled level over the conduction edge or within 0.3 eV of it, and half or more of such forms ionised in a larger cell of an In–Ga–Zn oxide.", "r²SCAN": 5.46, "HSE06": 5.07, "DD-PBE0": 4.8, "HISS": 5.08, "HSE06, relaxed": 5.01}, {"member": "In:Sn = 1:1, in cells of 154 atoms, cooled at 30 K/ps", "note": "Over 6 of 6 sites, with a standard error of about 0.17. At 5 of those 6 sites it rests on a form that is shallow in r²SCAN, with a filled level over the conduction edge or within 0.3 eV of it, and half or more of such forms ionised in a larger cell of an In–Ga–Zn oxide.", "r²SCAN": 4.63, "HSE06": 4.29, "DD-PBE0": 3.99, "HISS": 4.31}, {"member": "SnO₂, in cells of 156 atoms, cooled at 30 K/ps", "note": "Over 12 of 12 sites, with a standard error of about 0.25. At 3 of the film's sites the form at charge −1 lies over 1 eV above another trap that its search found, and such sites raise the mean. At 6 of those 12 sites it rests on a form that is shallow in r²SCAN, with a filled level over the conduction edge or within 0.3 eV of it, and half or more of such forms ionised in a larger cell of an In–Ga–Zn oxide."}]}, {"quantity": "the mean over sites of the trapped electrons' Kohn–Sham level, where it's the highest filled one, at charge −1, from the conduction edge, in eV", "methods_and_checks": ["Plane-wave PAW DFT, in periodic amorphous cells of 52 to 72 metal atoms that a learned potential quenched and r²SCAN relaxed. r²SCAN found the structures, and the hybrids are single points there. DD-PBE0 has 1/ε∞ of exact exchange, and HISS is a double range-separated hybrid. \"HSE06, relaxed\" is no single point, but has each structure converged again in HSE06. At each charge DFT relaxed starting structures about the site, and for a full shell that stayed there a learned potential proposed more. The lowest form at the site was taken, which needn't be the lowest in the cell. Where hops were searched, it then settled, step by step, into any lower minimum that it reaches with its electrons kept, either over less than 0.2 eV or, if that minimum is no hop away, by a way no higher than its lowest hop. Values are for the settled form unless they say otherwise. Only forms with the H on metal were searched, and a hydroxyl beside trapped electrons may lie lower, as one did by 1.1 eV in r²SCAN in a cell of amorphous SnO₂. Further electrons count as the defect's if a metal within 4.2 Å of the H has a good share of them, so their trap may be a new bond beside it. Some starts at −1 moved metals, an O or the H by 1 to 3 Å to make room for one, and how fast such a form arises is unknown. The learned potential followed up only the first round of those starts, and only where that gave a new or lower form. A formation energy has the Fermi level at the conduction edge, counts O from ½O₂ and H from ½H₂ at rest, and has Kumagai and Oba's correction for a charge's images. A level (q/q′) is the Fermi level at which those charges tie. Levels are counted from the same method's conduction edge in the perfect cell, with its atoms at rest, so a negative one is in the gap and a positive one in the band. A site that has no such form, as one that traps nothing, has no value. Two sites of a cell that give the same values, as where they lead to one form, count once. The methods share their sites, so they can agree on a difference that is only the sites' scatter, and the margin is only about one standard error of a difference. A random sample of defects was repeated, across some tens of amorphous oxides of In or Sn with various other cations. From each method's conduction edge, 136 levels lay on average 0.53 eV higher in r²SCAN than in the RPA with G₀W₀'s edge, and 0.38 higher in HSE06 (20 and 14% of G₀W₀'s gap). DD-PBE0's and HISS's differed from the RPA's by 2 and 4% of it (root mean squares), though their gaps are 19 and 23% wider. None of those was a one-electron level, or that of a hydroxyl's own search. Shallow forms may ionise in a larger cell. Nothing that this method gives for defects in this film has been checked against measurements. Against six measured amorphous oxides with Sn or Mg, HSE06's gaps were on average 31% too narrow, and HISS's and DD-PBE0's 12 and 15% off (root mean squares). What follows is of the same method in oxides of In, Ga and Zn alone. We found no measured thermodynamic level or formation energy of this defect in an amorphous film, so those and their trends with composition are unchecked. In crystalline ZnO, r²SCAN makes H on an O site a shallow donor, as is observed. Five of hydrogen's harmonic wavenumbers in crystalline ZnO and In₂O₃ were 5.3% from measured ones in r²SCAN (root mean square, with the stretches' anharmonicity taken out), which just misses our bar of 5%. This defect's two were 8% low and 5% high. HSE06's gap of amorphous InGaZnO₄ is 21% under measured ones, and DD-PBE0's and HISS's are 8 to 9% over."], "members": [{"member": "In₂O₃, in cells of 150 atoms, cooled at 30 K/ps", "note": "Over 9 of 12 sites, with a standard error of about 0.11. It leaves out any site whose level is buried in the valence band in one of these methods, and so may be too shallow. At 8 of those 9 sites it rests on a form that is shallow in r²SCAN, with a filled level over the conduction edge or within 0.3 eV of it, and half or more of such forms ionised in a larger cell of an In–Ga–Zn oxide.", "r²SCAN": 0.18, "HSE06": -0.25, "DD-PBE0": -0.81, "HISS": -0.7, "HSE06, relaxed": -0.38}, {"member": "In:Sn = 9:1, in cells of 153 atoms, cooled at 30 K/ps", "note": "Over 12 of 12 sites, with a standard error of about 0.11. It leaves out any site whose level is buried in the valence band in one of these methods, and so may be too shallow. At 9 of those 12 sites it rests on a form that is shallow in r²SCAN, with a filled level over the conduction edge or within 0.3 eV of it, and half or more of such forms ionised in a larger cell of an In–Ga–Zn oxide.", "r²SCAN": -0.04, "HSE06": -0.55, "DD-PBE0": -1.15, "HISS": -1.09, "HSE06, relaxed": -0.67}, {"member": "In:Sn = 5:1, in cells of 155 atoms, cooled at 30 K/ps", "note": "Over 11 of 12 sites, with a standard error of about 0.08. It leaves out any site whose level is buried in the valence band in one of these methods, and so may be too shallow. At 10 of those 11 sites it rests on a form that is shallow in r²SCAN, with a filled level over the conduction edge or within 0.3 eV of it, and half or more of such forms ionised in a larger cell of an In–Ga–Zn oxide.", "r²SCAN": -0.04, "HSE06": -0.55, "DD-PBE0": -1.15, "HISS": -1.09, "HSE06, relaxed": -0.67}, {"member": "In:Sn = 1:1, in cells of 154 atoms, cooled at 30 K/ps", "note": "Over 6 of 6 sites, with a standard error of about 0.13. It leaves out any site whose level is buried in the valence band in one of these methods, and so may be too shallow. At 5 of those 6 sites it rests on a form that is shallow in r²SCAN, with a filled level over the conduction edge or within 0.3 eV of it, and half or more of such forms ionised in a larger cell of an In–Ga–Zn oxide.", "r²SCAN": 0.03, "HSE06": -0.47, "DD-PBE0": -1.13, "HISS": -0.98}, {"member": "SnO₂, in cells of 156 atoms, cooled at 30 K/ps", "note": "Over 11 of 12 sites, with a standard error of about 0.14. It leaves out any site whose level is buried in the valence band in one of these methods, and so may be too shallow. At 6 of those 11 sites it rests on a form that is shallow in r²SCAN, with a filled level over the conduction edge or within 0.3 eV of it, and half or more of such forms ionised in a larger cell of an In–Ga–Zn oxide.", "r²SCAN": -0.15, "HSE06": -0.66, "DD-PBE0": -1.38, "HISS": -1.18, "HSE06, relaxed": -0.82}], "agreement": {"margin": 0.2, "all methods": {"on_each_member's_sign": {"agree": 0, "disagree": 0, "too_close_to_tell": 5}, "on_each_pair's_order": {"agree": 3, "disagree": 0, "too_close_to_tell": 7}}, "HSE06 against r²SCAN": {"on_each_member's_sign": {"agree": 0, "disagree": 0, "too_close_to_tell": 5}, "on_each_pair's_order": {"agree": 3, "disagree": 0, "too_close_to_tell": 7}, "mean_difference": -0.492, "mean_absolute_difference_as_percent_of_the_mean_size": null, "mean_absolute_difference_in_changes_between_members_as_percent_of_their_mean_size": null}, "DD-PBE0 against r²SCAN": {"on_each_member's_sign": {"agree": 0, "disagree": 0, "too_close_to_tell": 5}, "on_each_pair's_order": {"agree": 3, "disagree": 0, "too_close_to_tell": 7}, "mean_difference": -1.12, "mean_absolute_difference_as_percent_of_the_mean_size": null, "mean_absolute_difference_in_changes_between_members_as_percent_of_their_mean_size": null}, "HISS against r²SCAN": {"on_each_member's_sign": {"agree": 0, "disagree": 0, "too_close_to_tell": 5}, "on_each_pair's_order": {"agree": 3, "disagree": 0, "too_close_to_tell": 7}, "mean_difference": -1.0, "mean_absolute_difference_as_percent_of_the_mean_size": null, "mean_absolute_difference_in_changes_between_members_as_percent_of_their_mean_size": null}, "HSE06, relaxed against r²SCAN": {"on_each_member's_sign": {"agree": 0, "disagree": 0, "too_close_to_tell": 4}, "on_each_pair's_order": {"agree": 3, "disagree": 0, "too_close_to_tell": 3}, "mean_difference": -0.623, "mean_absolute_difference_as_percent_of_the_mean_size": null, "mean_absolute_difference_in_changes_between_members_as_percent_of_their_mean_size": null}}}, {"quantity": "the mean over sites of the barrier of the lowest hop found at charge +1 (from H on metal to a hydroxyl), in eV", "methods_and_checks": ["Plane-wave PAW DFT, in periodic amorphous cells of 52 to 72 metal atoms that a learned potential quenched and r²SCAN relaxed. r²SCAN found the structures, and the hybrids are single points there. DD-PBE0 has 1/ε∞ of exact exchange, and HISS is a double range-separated hybrid. \"HSE06, relaxed\" is no single point, but has each structure converged again in HSE06. At each charge DFT relaxed starting structures about the site, and for a full shell that stayed there a learned potential proposed more. The lowest form at the site was taken, which needn't be the lowest in the cell. Where hops were searched, it then settled, step by step, into any lower minimum that it reaches with its electrons kept, either over less than 0.2 eV or, if that minimum is no hop away, by a way no higher than its lowest hop. Values are for the settled form unless they say otherwise. Only forms with the H on metal were searched, and a hydroxyl beside trapped electrons may lie lower, as one did by 1.1 eV in r²SCAN in a cell of amorphous SnO₂. Further electrons count as the defect's if a metal within 4.2 Å of the H has a good share of them, so their trap may be a new bond beside it. Some starts at −1 moved metals, an O or the H by 1 to 3 Å to make room for one, and how fast such a form arises is unknown. The learned potential followed up only the first round of those starts, and only where that gave a new or lower form. A hop moves an O or H by over 1.5 Å to another site, or changes what an H is bonded to. It keeps any trapped electrons at every minimum and saddle on its way, and in r²SCAN has a barrier back of at least 0.15 eV. Its barrier is r²SCAN's highest saddle over the start, with no zero-point energy or correction for images. Where it has several, those within 0.1 eV of that one were tested too, and some lower ones, as where its prefactor is large. Its rate adds the waiting time over any of them that lengthens the wait by a quarter or more in some method. An untested one may still be the slowest. A rate is along that one way, and counts no time in any minimum but the start. A hop's end may fall further. A single hop may be undone, so these aren't the activation energies of diffusion. A hop is a site's lowest of its sort in r²SCAN, even where the defect would sooner ionise. A site has no value where none of that sort was converged, and may have none where its search suggests a lower one, so those that have one needn't be typical. Nor has it one in a method in which the hop is shallow, with a filled level at its start or a counted saddle over the conduction edge or within 0.3 eV of it. Two sites of a cell that give the same values, as where they lead to one form, count once. The methods share their sites, so they can agree on a difference that is only the sites' scatter, and the margin is only about one standard error of a difference. A random sample of defects was repeated, across some tens of amorphous oxides of In or Sn with various other cations. Against the RPA at the same structures, 227 barriers differed by 14% of their mean in r²SCAN, 8% in HSE06, 7% in DD-PBE0 and 18% in HISS (root mean squares). On average r²SCAN's were 7% lower, and HISS's 7% higher. The following tests are of the same methods in amorphous In–Ga–Zn oxides, and not in this film. Converged again in cells eight times as large, in r²SCAN at the lower cutoff, 61 barriers moved by 0.10 eV (root mean square; 12% of their mean), and most where the defect rearranges the film widely. Nine more had saddles whose filled level lay over r²SCAN's conduction edge or within 0.3 eV of it, and at least four of those ionised. Even with their electrons kept at the defect, the nine fell by 25% on average (17% in HSE06 at those structures), and two by over 75%. Nothing that this method gives for defects in this film has been checked against measurements. Against six measured amorphous oxides with Sn or Mg, HSE06's gaps were on average 31% too narrow, and HISS's and DD-PBE0's 12 and 15% off (root mean squares). What follows is of the same method in oxides of In, Ga and Zn alone. We found no measured barrier or rate that is known to be this defect's, so these values are unchecked. Models of films' anneals and transistors' drift that were built on like calculations have missed their tests against measurements."], "members": [{"member": "In₂O₃, in cells of 150 atoms, cooled at 30 K/ps", "note": "Over 5 of 12 sites, with a standard error of about 0.14. In r²SCAN the defect would probably ionise first at 2 of them.", "r²SCAN": 1.03, "HSE06": 1.1, "DD-PBE0": 1.1, "HSE06, relaxed": 1.1}, {"member": "In:Sn = 9:1, in cells of 153 atoms, cooled at 30 K/ps", "note": "Over 7 of 12 sites, with a standard error of about 0.10. In r²SCAN the defect would probably ionise first at 4 of them.", "r²SCAN": 1.28, "HISS": 1.61, "HSE06, relaxed": 1.34}, {"member": "In:Sn = 5:1, in cells of 155 atoms, cooled at 30 K/ps", "note": "Over 9 of 12 sites, with a standard error of about 0.14. In r²SCAN the defect would probably ionise first at 3 of them.", "r²SCAN": 1.15, "HSE06": 1.18, "DD-PBE0": 1.19, "HISS": 1.37}, {"member": "In:Sn = 1:1, in cells of 154 atoms, cooled at 30 K/ps", "note": "Over 6 of 6 sites, with a standard error of about 0.08.", "r²SCAN": 0.79, "HSE06": 0.83, "HISS": 1.03, "HSE06, relaxed": 0.82}, {"member": "SnO₂, in cells of 156 atoms, cooled at 30 K/ps", "note": "Over 9 of 12 sites, with a standard error of about 0.14. In r²SCAN the defect would probably ionise first at 4 of them.", "r²SCAN": 0.77, "HSE06": 0.75, "DD-PBE0": 0.76, "HISS": 0.87, "HSE06, relaxed": 0.75}]}, {"quantity": "the mean over sites of log10 of the rate per second of the lowest hop found at charge +1 (from H on metal to a hydroxyl), at 400 °C", "methods_and_checks": ["Plane-wave PAW DFT, in periodic amorphous cells of 52 to 72 metal atoms that a learned potential quenched and r²SCAN relaxed. r²SCAN found the structures, and the hybrids are single points there. DD-PBE0 has 1/ε∞ of exact exchange, and HISS is a double range-separated hybrid. \"HSE06, relaxed\" is no single point, but has each structure converged again in HSE06. At each charge DFT relaxed starting structures about the site, and for a full shell that stayed there a learned potential proposed more. The lowest form at the site was taken, which needn't be the lowest in the cell. Where hops were searched, it then settled, step by step, into any lower minimum that it reaches with its electrons kept, either over less than 0.2 eV or, if that minimum is no hop away, by a way no higher than its lowest hop. Values are for the settled form unless they say otherwise. Only forms with the H on metal were searched, and a hydroxyl beside trapped electrons may lie lower, as one did by 1.1 eV in r²SCAN in a cell of amorphous SnO₂. Further electrons count as the defect's if a metal within 4.2 Å of the H has a good share of them, so their trap may be a new bond beside it. Some starts at −1 moved metals, an O or the H by 1 to 3 Å to make room for one, and how fast such a form arises is unknown. The learned potential followed up only the first round of those starts, and only where that gave a new or lower form. A hop moves an O or H by over 1.5 Å to another site, or changes what an H is bonded to. It keeps any trapped electrons at every minimum and saddle on its way, and in r²SCAN has a barrier back of at least 0.15 eV. Its barrier is r²SCAN's highest saddle over the start, with no zero-point energy or correction for images. Where it has several, those within 0.1 eV of that one were tested too, and some lower ones, as where its prefactor is large. Its rate adds the waiting time over any of them that lengthens the wait by a quarter or more in some method. An untested one may still be the slowest. A rate is along that one way, and counts no time in any minimum but the start. A hop's end may fall further. A single hop may be undone, so these aren't the activation energies of diffusion. A hop is a site's lowest of its sort in r²SCAN, even where the defect would sooner ionise. A site has no value where none of that sort was converged, and may have none where its search suggests a lower one, so those that have one needn't be typical. Nor has it one in a method in which the hop is shallow, with a filled level at its start or a counted saddle over the conduction edge or within 0.3 eV of it. Rates are from harmonic transition-state theory with quantum modes and no thermal expansion, times Skodje and Truhlar's tunnelling factor for a parabolic barrier. A prefactor is one saddle's rate divided by exp(−barrier/kT), so it includes the zero-point energy, which the barrier leaves out. Every method's rate has r²SCAN's prefactor, in which any other mode within 15 cm⁻¹ of zero counts as 15. Two sites of a cell that give the same values, as where they lead to one form, count once. The methods share their sites, so they can agree on a difference that is only the sites' scatter, and the margin is only about one standard error of a difference. A random sample of defects was repeated, across some tens of amorphous oxides of In or Sn with various other cations. Against the RPA at the same structures, 227 barriers differed by 14% of their mean in r²SCAN, 8% in HSE06, 7% in DD-PBE0 and 18% in HISS (root mean squares). On average r²SCAN's were 7% lower, and HISS's 7% higher. The following tests are of the same methods in amorphous In–Ga–Zn oxides, and not in this film. Converged again in cells eight times as large, in r²SCAN at the lower cutoff, 61 barriers moved by 0.10 eV (root mean square; 12% of their mean), and most where the defect rearranges the film widely. Nine more had saddles whose filled level lay over r²SCAN's conduction edge or within 0.3 eV of it, and at least four of those ionised. Even with their electrons kept at the defect, the nine fell by 25% on average (17% in HSE06 at those structures), and two by over 75%. Nothing that this method gives for defects in this film has been checked against measurements. Against six measured amorphous oxides with Sn or Mg, HSE06's gaps were on average 31% too narrow, and HISS's and DD-PBE0's 12 and 15% off (root mean squares). What follows is of the same method in oxides of In, Ga and Zn alone. We found no measured barrier or rate that is known to be this defect's, so these values are unchecked. Models of films' anneals and transistors' drift that were built on like calculations have missed their tests against measurements."], "members": [{"member": "In₂O₃, in cells of 150 atoms, cooled at 30 K/ps", "note": "Over 5 of 12 sites, with a standard error of about 1.06. In r²SCAN the defect would probably ionise first at 2 of them.", "r²SCAN": 6.6, "HSE06": 6.0, "DD-PBE0": 6.0, "HISS": 4.1, "HSE06, relaxed": 6.0}, {"member": "In:Sn = 9:1, in cells of 153 atoms, cooled at 30 K/ps", "note": "Over 7 of 12 sites, with a standard error of about 0.60. In r²SCAN the defect would probably ionise first at 4 of them.", "r²SCAN": 4.2, "HSE06": 3.7, "DD-PBE0": 3.7, "HISS": 1.7, "HSE06, relaxed": 3.8}, {"member": "In:Sn = 5:1, in cells of 155 atoms, cooled at 30 K/ps", "note": "Over 9 of 12 sites, with a standard error of about 0.90. In r²SCAN the defect would probably ionise first at 3 of them.", "r²SCAN": 5.3, "HSE06": 5.0, "DD-PBE0": 5.0, "HISS": 3.6, "HSE06, relaxed": 5.1}, {"member": "In:Sn = 1:1, in cells of 154 atoms, cooled at 30 K/ps", "note": "Over 6 of 6 sites, with a standard error of about 0.51.", "r²SCAN": 7.8, "HSE06": 7.5, "DD-PBE0": 7.4, "HISS": 6.0, "HSE06, relaxed": 7.6}, {"member": "SnO₂, in cells of 156 atoms, cooled at 30 K/ps", "note": "Over 9 of 12 sites, with a standard error of about 0.82. In r²SCAN the defect would probably ionise first at 4 of them. At 1 of the 12 sites the hop is too fast for the theory in some method, and the mean takes its formula's rate all the same, up to kT/h.", "r²SCAN": 8.0, "HSE06": 8.1, "DD-PBE0": 8.0, "HISS": 7.2, "HSE06, relaxed": 8.1}], "agreement": {"margin": 1.51, "all methods": {"on_each_member's_sign": {"agree": 5, "disagree": 0}, "on_each_pair's_order": {"agree": 5, "disagree": 0, "too_close_to_tell": 5}}, "HSE06 against r²SCAN": {"on_each_member's_sign": {"agree": 5, "disagree": 0}, "on_each_pair's_order": {"agree": 5, "disagree": 0, "too_close_to_tell": 5}, "mean_difference": -0.32, "mean_absolute_difference_as_percent_of_the_mean_size": 5.6, "mean_absolute_difference_in_changes_between_members_as_percent_of_their_mean_size": 15.8}, "DD-PBE0 against r²SCAN": {"on_each_member's_sign": {"agree": 5, "disagree": 0}, "on_each_pair's_order": {"agree": 5, "disagree": 0, "too_close_to_tell": 5}, "mean_difference": -0.36, "mean_absolute_difference_as_percent_of_the_mean_size": 5.6, "mean_absolute_difference_in_changes_between_members_as_percent_of_their_mean_size": 13.9}, "HISS against r²SCAN": {"on_each_member's_sign": {"agree": 5, "disagree": 0}, "on_each_pair's_order": {"agree": 5, "disagree": 0, "too_close_to_tell": 5}, "mean_difference": -1.86, "mean_absolute_difference_as_percent_of_the_mean_size": 29.2, "mean_absolute_difference_in_changes_between_members_as_percent_of_their_mean_size": 41.6}, "HSE06, relaxed against r²SCAN": {"on_each_member's_sign": {"agree": 5, "disagree": 0}, "on_each_pair's_order": {"agree": 5, "disagree": 0, "too_close_to_tell": 5}, "mean_difference": -0.26, "mean_absolute_difference_as_percent_of_the_mean_size": 4.7, "mean_absolute_difference_in_changes_between_members_as_percent_of_their_mean_size": 15.8}}}, {"quantity": "the mean over sites of the barrier of the lowest hop found at charge +1 (H moves among the metals), in eV", "methods_and_checks": ["Plane-wave PAW DFT, in periodic amorphous cells of 52 to 72 metal atoms that a learned potential quenched and r²SCAN relaxed. r²SCAN found the structures, and the hybrids are single points there. DD-PBE0 has 1/ε∞ of exact exchange, and HISS is a double range-separated hybrid. \"HSE06, relaxed\" is no single point, but has each structure converged again in HSE06. At each charge DFT relaxed starting structures about the site, and for a full shell that stayed there a learned potential proposed more. The lowest form at the site was taken, which needn't be the lowest in the cell. Where hops were searched, it then settled, step by step, into any lower minimum that it reaches with its electrons kept, either over less than 0.2 eV or, if that minimum is no hop away, by a way no higher than its lowest hop. Values are for the settled form unless they say otherwise. Only forms with the H on metal were searched, and a hydroxyl beside trapped electrons may lie lower, as one did by 1.1 eV in r²SCAN in a cell of amorphous SnO₂. Further electrons count as the defect's if a metal within 4.2 Å of the H has a good share of them, so their trap may be a new bond beside it. Some starts at −1 moved metals, an O or the H by 1 to 3 Å to make room for one, and how fast such a form arises is unknown. The learned potential followed up only the first round of those starts, and only where that gave a new or lower form. A hop moves an O or H by over 1.5 Å to another site, or changes what an H is bonded to. It keeps any trapped electrons at every minimum and saddle on its way, and in r²SCAN has a barrier back of at least 0.15 eV. Its barrier is r²SCAN's highest saddle over the start, with no zero-point energy or correction for images. Where it has several, those within 0.1 eV of that one were tested too, and some lower ones, as where its prefactor is large. Its rate adds the waiting time over any of them that lengthens the wait by a quarter or more in some method. An untested one may still be the slowest. A rate is along that one way, and counts no time in any minimum but the start. A hop's end may fall further. A single hop may be undone, so these aren't the activation energies of diffusion. A hop is a site's lowest of its sort in r²SCAN, even where the defect would sooner ionise. A site has no value where none of that sort was converged, and may have none where its search suggests a lower one, so those that have one needn't be typical. Nor has it one in a method in which the hop is shallow, with a filled level at its start or a counted saddle over the conduction edge or within 0.3 eV of it. Two sites of a cell that give the same values, as where they lead to one form, count once. The methods share their sites, so they can agree on a difference that is only the sites' scatter, and the margin is only about one standard error of a difference. A random sample of defects was repeated, across some tens of amorphous oxides of In or Sn with various other cations. Against the RPA at the same structures, 227 barriers differed by 14% of their mean in r²SCAN, 8% in HSE06, 7% in DD-PBE0 and 18% in HISS (root mean squares). On average r²SCAN's were 7% lower, and HISS's 7% higher. The following tests are of the same methods in amorphous In–Ga–Zn oxides, and not in this film. Converged again in cells eight times as large, in r²SCAN at the lower cutoff, 61 barriers moved by 0.10 eV (root mean square; 12% of their mean), and most where the defect rearranges the film widely. Nine more had saddles whose filled level lay over r²SCAN's conduction edge or within 0.3 eV of it, and at least four of those ionised. Even with their electrons kept at the defect, the nine fell by 25% on average (17% in HSE06 at those structures), and two by over 75%. Nothing that this method gives for defects in this film has been checked against measurements. Against six measured amorphous oxides with Sn or Mg, HSE06's gaps were on average 31% too narrow, and HISS's and DD-PBE0's 12 and 15% off (root mean squares). What follows is of the same method in oxides of In, Ga and Zn alone. We found no measured barrier or rate that is known to be this defect's, so these values are unchecked. Models of films' anneals and transistors' drift that were built on like calculations have missed their tests against measurements."], "members": [{"member": "In₂O₃, in cells of 150 atoms, cooled at 30 K/ps", "note": "Over 8 of 12 sites, with a standard error of about 0.19. In r²SCAN the defect would probably ionise first at 4 of them.", "r²SCAN": 1.26, "HSE06": 1.27, "DD-PBE0": 1.27, "HISS": 1.36, "HSE06, relaxed": 1.27}, {"member": "In:Sn = 9:1, in cells of 153 atoms, cooled at 30 K/ps", "note": "Over 7 of 12 sites, with a standard error of about 0.26. In r²SCAN the defect would probably ionise first at 5 of them.", "r²SCAN": 1.43, "HSE06": 1.4, "DD-PBE0": 1.41, "HISS": 1.5, "HSE06, relaxed": 1.4}, {"member": "In:Sn = 5:1, in cells of 155 atoms, cooled at 30 K/ps", "note": "Over 8 of 12 sites, with a standard error of about 0.20. In r²SCAN the defect would probably ionise first at 5 of them.", "r²SCAN": 1.69, "HSE06": 1.62, "DD-PBE0": 1.63, "HISS": 1.61}, {"member": "SnO₂, in cells of 156 atoms, cooled at 30 K/ps", "note": "Over 6 of 12 sites, with a standard error of about 0.36. In r²SCAN the defect would probably ionise first at 2 of them.", "r²SCAN": 1.53, "HSE06": 1.58, "DD-PBE0": 1.59, "HISS": 1.74, "HSE06, relaxed": 1.57}], "agreement": {"margin": 0.51, "all methods": {"on_each_member's_sign": {"agree": 4, "disagree": 0}, "on_each_pair's_order": {"agree": 0, "disagree": 0, "too_close_to_tell": 6}}, "HSE06 against r²SCAN": {"on_each_member's_sign": {"agree": 4, "disagree": 0}, "on_each_pair's_order": {"agree": 0, "disagree": 0, "too_close_to_tell": 6}, "mean_difference": -0.01, "mean_absolute_difference_as_percent_of_the_mean_size": 2.7, "mean_absolute_difference_in_changes_between_members_as_percent_of_their_mean_size": null}, "DD-PBE0 against r²SCAN": {"on_each_member's_sign": {"agree": 4, "disagree": 0}, "on_each_pair's_order": {"agree": 0, "disagree": 0, "too_close_to_tell": 6}, "mean_difference": -0.0025, "mean_absolute_difference_as_percent_of_the_mean_size": 2.5, "mean_absolute_difference_in_changes_between_members_as_percent_of_their_mean_size": null}, "HISS against r²SCAN": {"on_each_member's_sign": {"agree": 4, "disagree": 0}, "on_each_pair's_order": {"agree": 0, "disagree": 0, "too_close_to_tell": 6}, "mean_difference": 0.075, "mean_absolute_difference_as_percent_of_the_mean_size": 7.8, "mean_absolute_difference_in_changes_between_members_as_percent_of_their_mean_size": null}, "HSE06, relaxed against r²SCAN": {"on_each_member's_sign": {"agree": 3, "disagree": 0}, "on_each_pair's_order": {"agree": 0, "disagree": 0, "too_close_to_tell": 3}, "mean_difference": 0.00667, "mean_absolute_difference_as_percent_of_the_mean_size": 1.9, "mean_absolute_difference_in_changes_between_members_as_percent_of_their_mean_size": null}}}, {"quantity": "the mean over sites of log10 of the rate per second of the lowest hop found at charge +1 (H moves among the metals), at 400 °C", "methods_and_checks": ["Plane-wave PAW DFT, in periodic amorphous cells of 52 to 72 metal atoms that a learned potential quenched and r²SCAN relaxed. r²SCAN found the structures, and the hybrids are single points there. DD-PBE0 has 1/ε∞ of exact exchange, and HISS is a double range-separated hybrid. \"HSE06, relaxed\" is no single point, but has each structure converged again in HSE06. At each charge DFT relaxed starting structures about the site, and for a full shell that stayed there a learned potential proposed more. The lowest form at the site was taken, which needn't be the lowest in the cell. Where hops were searched, it then settled, step by step, into any lower minimum that it reaches with its electrons kept, either over less than 0.2 eV or, if that minimum is no hop away, by a way no higher than its lowest hop. Values are for the settled form unless they say otherwise. Only forms with the H on metal were searched, and a hydroxyl beside trapped electrons may lie lower, as one did by 1.1 eV in r²SCAN in a cell of amorphous SnO₂. Further electrons count as the defect's if a metal within 4.2 Å of the H has a good share of them, so their trap may be a new bond beside it. Some starts at −1 moved metals, an O or the H by 1 to 3 Å to make room for one, and how fast such a form arises is unknown. The learned potential followed up only the first round of those starts, and only where that gave a new or lower form. A hop moves an O or H by over 1.5 Å to another site, or changes what an H is bonded to. It keeps any trapped electrons at every minimum and saddle on its way, and in r²SCAN has a barrier back of at least 0.15 eV. Its barrier is r²SCAN's highest saddle over the start, with no zero-point energy or correction for images. Where it has several, those within 0.1 eV of that one were tested too, and some lower ones, as where its prefactor is large. Its rate adds the waiting time over any of them that lengthens the wait by a quarter or more in some method. An untested one may still be the slowest. A rate is along that one way, and counts no time in any minimum but the start. A hop's end may fall further. A single hop may be undone, so these aren't the activation energies of diffusion. A hop is a site's lowest of its sort in r²SCAN, even where the defect would sooner ionise. A site has no value where none of that sort was converged, and may have none where its search suggests a lower one, so those that have one needn't be typical. Nor has it one in a method in which the hop is shallow, with a filled level at its start or a counted saddle over the conduction edge or within 0.3 eV of it. Rates are from harmonic transition-state theory with quantum modes and no thermal expansion, times Skodje and Truhlar's tunnelling factor for a parabolic barrier. A prefactor is one saddle's rate divided by exp(−barrier/kT), so it includes the zero-point energy, which the barrier leaves out. Every method's rate has r²SCAN's prefactor, in which any other mode within 15 cm⁻¹ of zero counts as 15. Two sites of a cell that give the same values, as where they lead to one form, count once. The methods share their sites, so they can agree on a difference that is only the sites' scatter, and the margin is only about one standard error of a difference. A random sample of defects was repeated, across some tens of amorphous oxides of In or Sn with various other cations. Against the RPA at the same structures, 227 barriers differed by 14% of their mean in r²SCAN, 8% in HSE06, 7% in DD-PBE0 and 18% in HISS (root mean squares). On average r²SCAN's were 7% lower, and HISS's 7% higher. The following tests are of the same methods in amorphous In–Ga–Zn oxides, and not in this film. Converged again in cells eight times as large, in r²SCAN at the lower cutoff, 61 barriers moved by 0.10 eV (root mean square; 12% of their mean), and most where the defect rearranges the film widely. Nine more had saddles whose filled level lay over r²SCAN's conduction edge or within 0.3 eV of it, and at least four of those ionised. Even with their electrons kept at the defect, the nine fell by 25% on average (17% in HSE06 at those structures), and two by over 75%. Nothing that this method gives for defects in this film has been checked against measurements. Against six measured amorphous oxides with Sn or Mg, HSE06's gaps were on average 31% too narrow, and HISS's and DD-PBE0's 12 and 15% off (root mean squares). What follows is of the same method in oxides of In, Ga and Zn alone. We found no measured barrier or rate that is known to be this defect's, so these values are unchecked. Models of films' anneals and transistors' drift that were built on like calculations have missed their tests against measurements."], "members": [{"member": "In₂O₃, in cells of 150 atoms, cooled at 30 K/ps", "note": "Over 8 of 12 sites, with a standard error of about 1.41. In r²SCAN the defect would probably ionise first at 4 of them.", "r²SCAN": 3.8, "HSE06": 3.7, "DD-PBE0": 3.7, "HISS": 3.0, "HSE06, relaxed": 3.7}, {"member": "In:Sn = 9:1, in cells of 153 atoms, cooled at 30 K/ps", "note": "Over 7 of 12 sites, with a standard error of about 1.70. In r²SCAN the defect would probably ionise first at 5 of them.", "r²SCAN": 2.3, "HSE06": 2.5, "DD-PBE0": 2.5, "HISS": 1.8, "HSE06, relaxed": 2.5}, {"member": "In:Sn = 5:1, in cells of 155 atoms, cooled at 30 K/ps", "note": "Over 8 of 12 sites, with a standard error of about 1.36. In r²SCAN the defect would probably ionise first at 5 of them.", "r²SCAN": 0.3, "HSE06": 0.8, "DD-PBE0": 0.7, "HISS": 0.7}, {"member": "SnO₂, in cells of 156 atoms, cooled at 30 K/ps", "note": "Over 6 of 12 sites, with a standard error of about 2.74. In r²SCAN the defect would probably ionise first at 2 of them.", "r²SCAN": 2.1, "HSE06": 1.8, "DD-PBE0": 1.7, "HISS": 0.5, "HSE06, relaxed": 1.8}], "agreement": {"margin": 3.87, "all methods": {"on_each_member's_sign": {"agree": 0, "disagree": 0, "too_close_to_tell": 4}, "on_each_pair's_order": {"agree": 0, "disagree": 0, "too_close_to_tell": 6}}, "HSE06 against r²SCAN": {"on_each_member's_sign": {"agree": 0, "disagree": 0, "too_close_to_tell": 4}, "on_each_pair's_order": {"agree": 0, "disagree": 0, "too_close_to_tell": 6}, "mean_difference": 0.075, "mean_absolute_difference_as_percent_of_the_mean_size": null, "mean_absolute_difference_in_changes_between_members_as_percent_of_their_mean_size": null}, "DD-PBE0 against r²SCAN": {"on_each_member's_sign": {"agree": 0, "disagree": 0, "too_close_to_tell": 4}, "on_each_pair's_order": {"agree": 0, "disagree": 0, "too_close_to_tell": 6}, "mean_difference": 0.025, "mean_absolute_difference_as_percent_of_the_mean_size": null, "mean_absolute_difference_in_changes_between_members_as_percent_of_their_mean_size": null}, "HISS against r²SCAN": {"on_each_member's_sign": {"agree": 0, "disagree": 0, "too_close_to_tell": 4}, "on_each_pair's_order": {"agree": 0, "disagree": 0, "too_close_to_tell": 6}, "mean_difference": -0.625, "mean_absolute_difference_as_percent_of_the_mean_size": null, "mean_absolute_difference_in_changes_between_members_as_percent_of_their_mean_size": null}, "HSE06, relaxed against r²SCAN": {"on_each_member's_sign": {"agree": 0, "disagree": 0, "too_close_to_tell": 3}, "on_each_pair's_order": {"agree": 0, "disagree": 0, "too_close_to_tell": 3}, "mean_difference": -0.0667, "mean_absolute_difference_as_percent_of_the_mean_size": null, "mean_absolute_difference_in_changes_between_members_as_percent_of_their_mean_size": null}}}]}